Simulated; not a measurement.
{"formula": "Y2Ni3CuGa4", "space_group": "P-4m2", "property": "Bader charges", "method": {"name": "r²SCAN, with Bader's analysis of the density", "program": "our DFT code", "known_error": "In our tests on over 100 crystals, our DFT code's and VASP's mean charges of an element differed by 0.01 e in the median, and by about 0.3 e at most, in perchlorates, where our DFT code's match a calculation with all the electrons."}, "notes": ["Sites are numbered by element in the order of the structure's list, and are given only where an element's atoms differ by 0.05 e or more.", "A Bader charge is not an oxidation state: in a salt it's usually smaller, and in an alloy it also counts how the atoms share the space.", "Our own script averages the atoms' charges, and gives any maximum of the density on a bond between two like atoms of a non-metal or metalloid to those atoms.", "Electrons between the atoms, as in an electride, count as an atom's unless the density has a maximum there."], "structure": {"cell": {"a": 4.087, "c": 9.699}, "sites": [["Y", "2g", 0, 0.5, 0.2502], ["Ni", "1a", 0, 0, 0], ["Ni", "2g", 0, 0.5, 0.6302], ["Cu", "1b", 0.5, 0.5, 0], ["Ga", "1c", 0.5, 0.5, 0.5], ["Ga", "1d", 0, 0, 0.5], ["Ga", "2g", 0, 0.5, 0.8702]], "relaxed_in": "r²SCAN", "starting_structure": "a calculated one from the Alexandria database"}, "values": {"mean_charges_e": {"Y": 1.75, "Ni": -0.76, "Cu": -0.44, "Ga": -0.2}, "charges_of_unlike_sites_e": {"Ni1": -0.57, "Ni2": -0.85, "Ga1": -0.1, "Ga2": -0.11, "Ga3": -0.29}, "mean_basin_volumes_Å3": {"Y": 15.4, "Ni": 16.5, "Cu": 15.4, "Ga": 16.6}}, "ground_state": {"method": "r²SCAN", "program": "our DFT code", "energy_above_hull_meV_per_atom": 27, "magnetic_order": "none"}, "run_times": {"this_property": ["Our DFT code, r²SCAN single point with Bader charges (10 atoms, 576 k-points): 53 s on 4 vCPUs (AMD EPYC)."]}}